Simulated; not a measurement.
{"formula": "ZrV6P4", "space_group": "P-6m2", "property": "magnetic moments under pressure", "method": {"name": "r²SCAN, from cells of slightly less and more volume with the shape and atoms relaxed, at 0 K", "program": "dft", "known_error": "In our tests of r²SCAN on three strongly magnetic metals, the net moment's fall with pressure was within 12% of the measured one in two of them, but three times too small in YFe₂, and in 29 crystals whose d ln m/d ln V was 1 or more, another meta-GGA found no magnetic order in half, and typically differed by a factor of two in the rest."}, "notes": ["The remaining notes are on the crystal's structure and ground state.", "r²SCAN can give a metal moments that are too large, or that the real one lacks, and can choose the wrong order."], "values": {"log_moment_slope_with_log_volume": 5.73, "hydrostatic_bulk_modulus_GPa": 180}, "structure": {"cell": {"a": 7.257, "c": 3.286}, "sites": [["Zr", "1a", 0, 0, 0], ["V", "3j", 0.5323, 0.4677, 0], ["V", "3k", 0.2019, 0.7981, 0.5], ["P", "1c", "1/3", "2/3", 0], ["P", "3k", 0.819, 0.181, 0.5]], "relaxed_in": "r²SCAN", "starting_structure": "a calculated one, made by putting other elements into a structure from the Materials Project or the Crystallography Open Database and relaxing it with the learned potential PET-OMat"}, "ground_state": {"method": "r²SCAN", "program": "dft", "energy_above_hull_meV_per_atom": 48, "magnetic_order": "ferrimagnetic"}, "notes_on_the_results": {"notes": ["With 2% less and more volume (steps of 0.02 in ln V), and the shape and atoms relaxed, in the same magnetic order, the pressure changes by +3.80 and −3.41 GPa, which is a bulk modulus of 180 GPa. Each 1% of volume changes a by 0.32% and c by 0.36%.", "The integral of the spin density's size, which is 0.47 μB per atom, changes by −10.90% when squeezed and by +12.04% when stretched, so d ln m/d ln V is 5.73. The net moment changes by −0.031 and +0.015 μB per formula unit."]}, "run_times": {"this_property": ["r²SCAN relaxation in a fixed cell, 5 runs (11 atoms, 735 k-points, spin-polarised): from 25 s (1 step) to 50 s (3 steps) on 16 vCPUs (Intel Xeon), summing to 3.0 min."]}}